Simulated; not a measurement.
{"step": "O–H → H on another O, sought towards the channel's middle, in a cell of charge +1", "site": "one of the stack's own O atoms", "place": "3.1 Å into the amorphous InGaZnO₄ from interface 2, amorphous InGaZnO₄ over amorphous SiO₂", "stack": "amorphous SiO₂ on amorphous InGaZnO₄", "series": ["a proton's hop in amorphous InGaZnO₄, towards the channel's middle, in a stack of amorphous SiO₂ on amorphous InGaZnO₄, by its depth at interface 2, amorphous InGaZnO₄ over amorphous SiO₂"], "model": "The clean cell has 245 atoms and is 11.0 × 11.0 Å in the plane. It repeats 14 Å of amorphous InGaZnO₄ and 12 Å of amorphous SiO₂, with no vacuum. The periodic stack has 14 Å of amorphous InGaZnO₄ and 12 Å of amorphous SiO₂, with two abrupt interfaces and no hydrogen. Both glasses were melted and quenched together, with walls to keep their cations from mixing, on the learned potential NEP89, and then annealed on the learned potential PET-MAD, while a restraint kept the layers from polarising along the normal. This one was chosen from 8 that r²SCAN relaxed, by their energies, gaps, built-in fields and odd coordinations. r²SCAN aged it by keeping whichever of 644 local disturbances lowered it, and relaxed its atoms and its period at a fixed area. The disorder of so small a cell leaves a built-in field of about 0.6 V/nm in the amorphous SiO₂, in r²SCAN. It is one model of many possible local structures.", "method": "Plane-wave PAW DFT in our DFT code, with waves that fade out about a cutoff of 510 eV and end at 561, the one k-point (¼, ¼, ¼) and 0.01 eV of Gaussian smearing. A model of springs sketched routes for this step, with its possible partners and the sides from which they meet. PET-MAD and another learned potential followed those, and proposed 2 routes. The meta-GGA r²SCAN took a single point at each one's top, and relaxed the ends of each, with all atoms free in a fixed lattice. It ran a climbing-image nudged elastic band of five inner images on 2 of them, and the one with about the lowest top is given, with a preference for the named bonds and for low ends. The screened hybrid HSE06 then relaxed that route's ends and band again. The values in the double range-separated hybrid HISS are single points on HSE06's structures. A charge's periodic images are removed by this study's own solution of Komsa and Pasquarello's model for layered dielectrics. A band edge is the bulk's in the same functional, lined up by the potential in its layer. Every functional's start, top and end were solved with a search for lower electronic states. This is one step at one site of one model, and another mechanism can be lower. The energies have no vibrations, tunnelling or temperature.", "known_errors": "Against 10 measured activation energies of H₂'s reaction with dangling bonds and of the H's loss, with zero-point terms, HSE06 was 0.35 eV off on average (16% of their size). That missed our marks, but beat predicting no change between like cases. The others' mean misses were: HISS 0.36 eV (17%), r²SCAN 0.39 eV (18%). At the Si and Ge of a channel, its barriers counted from H₂ in the gas were on average 0.33 eV too low (21%), and its energies to free an H atom 0.48 eV too high (18%). Some of the measured barriers count from H₂ dissolved in the oxide, which could move that first error by 0.1 eV (6%) either way. Those are all in Si, SiGe, SiC or SiO₂, and no other material's, passivant's or step's energy was checked. In 162 cases drawn at random, a wider search from another seed found a top over 0.1 eV lower in r²SCAN for 11, by up to 1.05 eV (65% of its barrier). In 124 cases, VASP's r²SCAN barrier on the same structures differed by 0.01 eV on average (0.9%).", "notes": ["In r²SCAN another route's start, with the reactants placed otherwise, lies 0.27 eV under this one's, so the barrier from there is that much higher."], "conventions": "The reaction energy is the end's less the start's. Each is this route's own local minimum, with the reactants or the products side by side, and their lowest form can lie well under it. Atoms keep their numbers in the clean stack, but for added ones and the site's own H, which follow those, and z runs across the layers. Each near atom is given in one periodic image, so a bond may cross the cell's edge. An IAO charge is an atom's charge in our DFT code's intrinsic atomic orbitals. This thin cell's gap is wider than the bulk's, so it can hold a carrier on atoms that it would leave in a thick layer.", "bonds_in_HSE06": {"broken": ["O204–H246"], "formed": ["O227–H246"]}, "barrier_eV": {"HSE06": 0.11, "HISS": 0.16, "r²SCAN": 0.09}, "reverse_barrier_eV": {"HSE06": 0.1, "HISS": 0.15, "r²SCAN": 0.08}, "reaction_energy_eV": {"HSE06": 0.0, "HISS": 0.0, "r²SCAN": 0.01}, "agreement_of_the_functionals": {"spread_of_the_barrier": "0.07 eV, or 64% of HSE06's barrier", "all_give_the_reaction_energy_one_sign": false}, "paths": {"HSE06": {"distance_along_it_angstrom": [0.0, 0.18, 0.36, 0.55, 0.73, 0.91, 1.1], "uncorrected_energy_eV": [0.0, 0.01, 0.04, 0.11, 0.05, 0.02, 0.01], "lengths_angstrom": {"O204–H246": [1.0, 1.02, 1.05, 1.22, 1.43, 1.57, 1.62], "O227–H246": [1.61, 1.55, 1.43, 1.21, 1.06, 1.01, 1.0]}}, "r²SCAN": {"distance_along_it_angstrom": [0.0, 0.17, 0.34, 0.51, 0.67, 0.86, 1.01], "uncorrected_energy_eV": [0.0, 0.01, 0.04, 0.09, 0.05, 0.01, 0.01], "lengths_angstrom": {"O204–H246": [1.01, 1.03, 1.08, 1.22, 1.41, 1.57, 1.62], "O227–H246": [1.6, 1.54, 1.4, 1.21, 1.08, 1.02, 1.01]}}}, "hydrogen's_vibrations_in_r²SCAN": {"moving_atoms_with_all_others_held": ["H246"], "harmonic_modes_per_cm": {"start": [1003, 1216, 2688], "top": ["608i", 1297, 1506], "end": [908, 1284, 2703]}, "zero_point_energy_to_add_eV": {"barrier": {"H": -0.13, "D": -0.092}, "reverse_barrier": {"H": -0.13, "D": -0.092}, "reaction_energy": {"H": -0.001, "D": -0.001}}}, "electrons_in_HSE06": {"gap of amorphous InGaZnO₄, eV": 2.62, "start": {"iao_charges": {"H246": 0.36, "O204": -0.86, "O227": -0.98}}, "top": {"iao_charges": {"H246": 0.35, "O204": -0.92, "O227": -0.92}}, "end": {"iao_charges": {"H246": 0.36, "O204": -0.99, "O227": -0.87}}}, "ends_in_HSE06": {"start": [{"atom": "H246", "bonds_angstrom": {"O204": 1.005}}, {"atom": "O204", "bonds_angstrom": {"H246": 1.005, "Zn55": 1.983, "In38": 2.111, "In23": 2.272}, "bond_angles_degrees": [89.0, 97.7, 102.0, 111.0, 111.8, 140.3]}, {"atom": "O227", "bonds_angstrom": {"Ga15": 1.886, "Zn46": 2.028, "In40": 2.19}, "bond_angles_degrees": [89.2, 116.7, 141.6]}], "end": [{"atom": "H246", "bonds_angstrom": {"O227": 1.004}}, {"atom": "O204", "bonds_angstrom": {"Zn55": 1.91, "In38": 2.042, "In23": 2.151}, "bond_angles_degrees": [99.4, 111.6, 138.3]}, {"atom": "O227", "bonds_angstrom": {"H246": 1.004, "Ga15": 1.955, "Zn46": 2.12, "In40": 2.45}, "bond_angles_degrees": [85.8, 86.1, 98.7, 118.7, 124.5, 143.6]}]}, "near_atoms_in_HSE06_angstrom": {"start": {"H246": [-0.07, 0.26, -0.19], "O227": [0.03, -1.2, 0.48], "O204": [0.16, 1.14, -0.61], "Zn55": [2.08, 0.62, -0.58], "Ga15": [0.64, -1.98, -1.12], "In40": [-1.81, -0.71, 1.56], "In38": [-0.28, 2.51, 0.94], "O189": [1.06, 1.39, 2.17], "O95": [2.01, -0.87, -1.88], "O68": [-1.63, 1.32, 1.94], "In23": [-1.44, 1.82, -2.08], "Zn46": [0.81, -1.92, 2.21], "O88": [-3.04, -0.06, -0.08], "O134": [-0.93, -2.49, -1.89], "O75": [-0.47, 0.44, -3.2], "O69": [-0.58, -0.85, 3.32], "O98": [-1.94, 2.93, -0.35], "Zn44": [-2.16, -3.11, -0.58], "O218": [1.48, -3.54, -0.62], "O201": [2.92, 2.46, -1.02], "O81": [0.05, 3.29, -2.82]}, "top, those over 0.1 Å from the start": {"H246": [0.0, 0.0, 0.0], "In40": [-1.89, -0.66, 1.64], "In23": [-1.38, 1.75, -2.02]}, "end, those over 0.1 Å from the start": {"H246": [0.05, -0.22, 0.19], "In40": [-1.98, -0.64, 1.74], "In23": [-1.32, 1.77, -2.03], "Zn46": [0.81, -1.9, 2.31]}}, "other_routes_in_r²SCAN": ["Its top lies 0.06 eV over the given one's."], "run_times": ["r²SCAN relaxation in our DFT code (245 atoms): 102 s on 16 vCPUs (AMD EPYC).", "r²SCAN single point with a search for lower states in our DFT code, 4 runs (245 to 246 atoms): 122 to 127 s each on 16 vCPUs (AMD EPYC).", "sketches of the reaction's routes from a model of springs: 3 s on 2 vCPUs (AMD EPYC).", "searches for saddles and their ends with a learned potential, and not DFT (246 atoms): 39 s on one shared H100.", "r²SCAN single point in our DFT code, 2 runs (246 atoms): 36 to 50 s each on 16 vCPUs (AMD EPYC).", "r²SCAN relaxation of a reaction's end in our DFT code, 4 runs (246 atoms): 76 to 226 s each on 16 vCPUs (AMD EPYC, Intel Xeon).", "search of the reaction's routes with the learned potential PET-MAD (246 atoms): 597 s on 16 vCPUs (Intel Xeon).", "r²SCAN elastic band in our DFT code, 2 runs (246 atoms): 408 to 1,153 s each on 16 vCPUs (AMD EPYC).", "HSE06 relaxation in our DFT code (245 atoms): 22 s on one H200.", "HSE06 single point with a search for lower states in our DFT code, 2 runs (245 to 246 atoms): 34 to 39 s each on one H200.", "HSE06 relaxation of a reaction's end in our DFT code (246 atoms): 17 s on one H100.", "HSE06 relaxation of a reaction's end in our DFT code (246 atoms): 19 s on one H200.", "HSE06 elastic band in our DFT code (246 atoms): 74 s on one H200.", "HSE06 single point with a search for lower states in our DFT code, 2 runs (246 atoms): 38 to 46 s each on one H100.", "HISS single point with a search for lower states in our DFT code, 4 runs (245 to 246 atoms): 52 to 61 s each on one H200.", "r²SCAN displacements of hydrogen in our DFT code, 3 runs (246 atoms): 138 to 231 s each on 16 vCPUs (AMD EPYC, Intel Xeon)."]}